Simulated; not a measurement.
{"material": "amorphous Sc₀.₆Zr₀.₄O₁.₄₆N₀.₁₆ on GaN", "family": "amorphous insulators on GaN and silicon carbide", "design": {"channel": "GaN", "host": "Sc", "guest": "Zr", "share": 0.4, "nitrogen": 0.1}, "what": "one periodic stack of amorphous Sc₀.₆Zr₀.₄O₁.₄₆N₀.₁₆ and GaN(0001), with two interfaces", "formula": "Ga120Sc26Zr17H18N128O70", "method": "Quenched from the melt with the learned potential PET-MAD, and partly relaxed in r²SCAN with the channel's inner planes held. The barriers use this stack's line-up, HSE06 edges for the channel, and dielectric-dependent PBE0 edges for the vibrating glass. The channel is two mirrored halves, whose backs are capped with hydrogen and face each other across a gap.", "check_against_measurements": {"summary": "Barriers for holes were compared with 18 photoemission values from three groups, mostly of simple oxides on GaN. A change of insulator within one group's values was 0.63 eV off, against 1.03 eV for predicting no change, but among the metal oxides alone it was hardly better than predicting no change. Barriers for electrons failed the same check (1.6 eV off, no better than no change), and oxynitrides, the interface's own dipole and the other properties are unchecked.", "properties": {"barrier for holes": {"bar": "missed, with an error in a change of 0.63 eV, where 0.5 was allowed and predicting no change gives 1.03", "least_change_taken_as_resolved": "0.65 eV"}}, "failed": {"barrier for electrons": "an error in a change of 1.63 eV, against a bar of 0.50 and 1.60 for predicting no change"}}, "known_limit": "Against 12 measured cases on GaN and SiC, ten of this method's conduction edges were within about 0.8 eV, as often high as low. MgO's was about 3 eV too low, and that of an oxide of Al and Ti 1.5 eV too high. So a change in the barrier for electrons between insulators was no better than predicting none.", "caveats": ["By our own rule, a cell is partly crystallised if its cations' strongest Bragg peak is over half a perfect crystal's. Glassy ones have 0.15 to 0.4 of it, and some lie between.", "The hybrid's gaps of these glasses can miss those of real films by about 2 eV either way. Silica's is 9.9 eV against a measured 8.9 (Afanas'ev and Stesmans, 2000), and MgO's barriers on GaN are 2.3 eV for holes and 0.1 for electrons, against a measured 1.2 and 2.8 (Supardan and colleagues, 2019)."], "quench_ps": 13.8, "partly_crystallised": false, "strongest_bragg_peak_of_the_cations": 0.361, "barriers_ev": {"electrons": 1.502, "holes": 0.103}, "r2scan_gap_at_one_k_point_ev": 1.858, "largest_force_left_ev_angstrom": 0.082, "structure_from_learned_potential": {"lattice_angstrom": [[9.567, 5.524, 0.0], [-9.567, 5.524, 0.0], [0.0, 0.0, 46.875]], "sites_fractional": [["Ga", 0.0029, 0.5028, 0.6004], ["Ga", 0.1676, 0.8332, 0.5983], ["Ga", 0.003, 0.9999, 0.5988], ["Ga", 0.1667, 0.3335, 0.599], ["Ga", 0.3333, 0.6652, 0.6001], ["Ga", 0.3344, 0.1697, 0.597], ["Ga", 0.5033, 0.4975, 0.6], ["Ga", 0.6677, 0.8336, 0.5911], ["Ga", 0.4973, 0.001, 0.5946], ["Ga", 0.6682, 0.3313, 0.5963], ["Ga", 0.8346, 0.6621, 0.6016], ["Ga", 0.8335, 0.1673, 0.598], ["N", 0.1695, 0.6677, 0.585], ["N", 0.3294, 0.0007, 0.5835], ["N", 0.1658, 0.1682, 0.5842], ["N", 0.3372, 0.5003, 0.5861], ["N", 0.499, 0.8309, 0.5843], ["N", 0.5025, 0.3342, 0.584], ["N", 0.6694, 0.6657, 0.5863], ["N", 0.8357, 0.0005, 0.5846], ["N", 0.6684, 0.165, 0.5832], ["N", 0.8362, 0.5003, 0.5851], ["N", 0.9971, 0.8297, 0.5859], ["N", 0.0006, 0.3351, 0.5856], ["Ga", 0.1667, 0.6665, 0.5435], ["Ga", 0.3316, 1.0, 0.5424], ["Ga", 0.1666, 0.1673, 0.543], ["Ga", 0.3338, 0.5, 0.5439], ["Ga", 0.4978, 0.8321, 0.5421], ["Ga", 0.5001, 0.3333, 0.5427], ["Ga", 0.6673, 0.664, 0.543], ["Ga", 0.8357, 0.002, 0.5423], ["Ga", 0.6676, 0.1671, 0.5422], ["Ga", 0.8348, 0.5007, 0.5435], ["Ga", 0.9993, 0.8324, 0.5438], ["Ga", 0.0007, 0.3346, 0.5436], ["N", 0.0, 0.5, 0.5295], ["N", 0.1667, 0.8333, 0.5295], ["N", 0.0, 0.0, 0.5295], ["N", 0.1667, 0.3333, 0.5295], ["N", 0.3333, 0.6667, 0.5295], ["N", 0.3333, 0.1667, 0.5295], ["N", 0.5, 0.5, 0.5295], ["N", 0.6667, 0.8333, 0.5295], ["N", 0.5, 0.0, 0.5295], ["N", 0.6667, 0.3333, 0.5295], ["N", 0.8333, 0.6667, 0.5295], ["N", 0.8333, 0.1667, 0.5295], ["Ga", 0.0, 0.5, 0.4877], ["Ga", 0.1667, 0.8333, 0.4877], ["Ga", 0.0, 0.0, 0.4877], ["Ga", 0.1667, 0.3333, 0.4877], ["Ga", 0.3333, 0.6667, 0.4877], ["Ga", 0.3333, 0.1667, 0.4877], ["Ga", 0.5, 0.5, 0.4877], ["Ga", 0.6667, 0.8333, 0.4877], ["Ga", 0.5, 0.0, 0.4877], ["Ga", 0.6667, 0.3333, 0.4877], ["Ga", 0.8333, 0.6667, 0.4877], ["Ga", 0.8333, 0.1667, 0.4877], ["N", 0.1667, 0.6667, 0.4741], ["N", 0.3333, 1.0, 0.4741], ["N", 0.1667, 0.1667, 0.4741], ["N", 0.3333, 0.5, 0.4741], ["N", 0.5, 0.8333, 0.4741], ["N", 0.5, 0.3333, 0.4741], ["N", 0.6667, 0.6667, 0.4741], ["N", 0.8333, 1.0, 0.4741], ["N", 0.6667, 0.1667, 0.4741], ["N", 0.8333, 0.5, 0.4741], ["N", 0.0, 0.8333, 0.4741], ["N", 1.0, 0.3333, 0.4741], ["Ga", 0.1667, 0.6667, 0.4323], ["Ga", 0.3333, 1.0, 0.4323], ["Ga", 0.1667, 0.1667, 0.4323], ["Ga", 0.3333, 0.5, 0.4323], ["Ga", 0.5, 0.8333, 0.4323], ["Ga", 0.5, 0.3333, 0.4323], ["Ga", 0.6667, 0.6667, 0.4323], ["Ga", 0.8333, 1.0, 0.4323], ["Ga", 0.6667, 0.1667, 0.4323], ["Ga", 0.8333, 0.5, 0.4323], ["Ga", 0.0, 0.8333, 0.4323], ["Ga", 1.0, 0.3333, 0.4323], ["N", 0.0, 0.5, 0.4187], ["N", 0.1667, 0.8333, 0.4187], ["N", 0.0, 0.0, 0.4187], ["N", 0.1667, 0.3333, 0.4187], ["N", 0.3333, 0.6667, 0.4187], ["N", 0.3333, 0.1667, 0.4187], ["N", 0.5, 0.5, 0.4187], ["N", 0.6667, 0.8333, 0.4187], ["N", 0.5, 0.0, 0.4187], ["N", 0.6667, 0.3333, 0.4187], ["N", 0.8333, 0.6667, 0.4187], ["N", 0.8333, 0.1667, 0.4187], ["Ga", 0.0, 0.5, 0.3769], ["Ga", 0.1667, 0.8333, 0.3769], ["Ga", 0.0, 0.0, 0.3769], ["Ga", 0.1667, 0.3333, 0.3769], ["Ga", 0.3333, 0.6667, 0.3769], ["Ga", 0.3333, 0.1667, 0.3769], ["Ga", 0.5, 0.5, 0.3769], ["Ga", 0.6667, 0.8333, 0.3769], ["Ga", 0.5, 0.0, 0.3769], ["Ga", 0.6667, 0.3333, 0.3769], ["Ga", 0.8333, 0.6667, 0.3769], ["Ga", 0.8333, 0.1667, 0.3769], ["N", 0.1667, 0.6667, 0.3633], ["N", 0.3333, 1.0, 0.3633], ["N", 0.1667, 0.1667, 0.3633], ["N", 0.3333, 0.5, 0.3633], ["N", 0.5, 0.8333, 0.3633], ["N", 0.5, 0.3333, 0.3633], ["N", 0.6667, 0.6667, 0.3633], ["N", 0.8333, 1.0, 0.3633], ["N", 0.6667, 0.1667, 0.3633], ["N", 0.8333, 0.5, 0.3633], ["N", 0.0, 0.8333, 0.3633], ["N", 1.0, 0.3333, 0.3633], ["H", 0.3333, 1.0, 0.3415], ["H", 0.1667, 0.1667, 0.3415], ["H", 0.3333, 0.5, 0.3415], ["H", 0.5, 0.8333, 0.3415], ["H", 0.6667, 0.6667, 0.3415], ["H", 0.6667, 0.1667, 0.3415], ["H", 0.8333, 0.5, 0.3415], ["H", 0.0, 0.8333, 0.3415], ["H", 1.0, 0.3333, 0.3415], ["Ga", 0.007, 0.5024, 0.9969], ["Ga", 0.1708, 0.8351, 0.9997], ["Ga", 0.0018, 0.0035, 0.0009], ["Ga", 0.167, 0.3335, 0.0026], ["Ga", 0.3367, 0.6683, 0.0008], ["Ga", 0.3369, 0.17, 0.0002], ["Ga", 0.5037, 0.5051, 0.9983], ["Ga", 0.6718, 0.8354, 0.001], ["Ga", 0.5043, 0.0008, 0.0075], ["Ga", 0.6675, 0.3369, 0.9972], ["Ga", 0.8372, 0.6685, 0.9985], ["Ga", 0.8386, 0.1705, 0.999], ["N", 0.1689, 0.6688, 0.0132], ["N", 0.3363, 0.0019, 0.0134], ["N", 0.1696, 0.1657, 0.0145], ["N", 0.3363, 0.5025, 0.0142], ["N", 0.5039, 0.8342, 0.015], ["N", 0.5025, 0.3365, 0.0133], ["N", 0.672, 0.6685, 0.0135], ["N", 0.8357, 0.0042, 0.0142], ["N", 0.6704, 0.1709, 0.0126], ["N", 0.839, 0.5015, 0.0115], ["N", 0.0037, 0.8349, 0.013], ["N", 0.0003, 0.3369, 0.0139], ["Ga", 0.1661, 0.666, 0.055], ["Ga", 0.3318, 0.0002, 0.0561], ["Ga", 0.1669, 0.1662, 0.0558], ["Ga", 0.3345, 0.5003, 0.0555], ["Ga", 0.5004, 0.8316, 0.0567], ["Ga", 0.5009, 0.3344, 0.0548], ["Ga", 0.6675, 0.6661, 0.0551], ["Ga", 0.8338, 0.0008, 0.0555], ["Ga", 0.6697, 0.17, 0.0556], ["Ga", 0.8348, 0.5005, 0.054], ["Ga", 0.9997, 0.8329, 0.055], ["Ga", 0.9999, 0.3345, 0.0553], ["N", 0.0, 0.5, 0.0691], ["N", 0.1667, 0.8333, 0.0691], ["N", 0.0, 0.0, 0.0691], ["N", 0.1667, 0.3333, 0.0691], ["N", 0.3333, 0.6667, 0.0691], ["N", 0.3333, 0.1667, 0.0691], ["N", 0.5, 0.5, 0.0691], ["N", 0.6667, 0.8333, 0.0691], ["N", 0.5, 0.0, 0.0691], ["N", 0.6667, 0.3333, 0.0691], ["N", 0.8333, 0.6667, 0.0691], ["N", 0.8333, 0.1667, 0.0691], ["Ga", 0.0, 0.5, 0.1108], ["Ga", 0.1667, 0.8333, 0.1108], ["Ga", 0.0, 0.0, 0.1108], ["Ga", 0.1667, 0.3333, 0.1108], ["Ga", 0.3333, 0.6667, 0.1108], ["Ga", 0.3333, 0.1667, 0.1108], ["Ga", 0.5, 0.5, 0.1108], ["Ga", 0.6667, 0.8333, 0.1108], ["Ga", 0.5, 0.0, 0.1108], ["Ga", 0.6667, 0.3333, 0.1108], ["Ga", 0.8333, 0.6667, 0.1108], ["Ga", 0.8333, 0.1667, 0.1108], ["N", 0.1667, 0.6667, 0.1245], ["N", 0.3333, 1.0, 0.1245], ["N", 0.1667, 0.1667, 0.1245], ["N", 0.3333, 0.5, 0.1245], ["N", 0.5, 0.8333, 0.1245], ["N", 0.5, 0.3333, 0.1245], ["N", 0.6667, 0.6667, 0.1245], ["N", 0.8333, 1.0, 0.1245], ["N", 0.6667, 0.1667, 0.1245], ["N", 0.8333, 0.5, 0.1245], ["N", 0.0, 0.8333, 0.1245], ["N", 1.0, 0.3333, 0.1245], ["Ga", 0.1667, 0.6667, 0.1662], ["Ga", 0.3333, 1.0, 0.1662], ["Ga", 0.1667, 0.1667, 0.1662], ["Ga", 0.3333, 0.5, 0.1662], ["Ga", 0.5, 0.8333, 0.1662], ["Ga", 0.5, 0.3333, 0.1662], ["Ga", 0.6667, 0.6667, 0.1662], ["Ga", 0.8333, 1.0, 0.1662], ["Ga", 0.6667, 0.1667, 0.1662], ["Ga", 0.8333, 0.5, 0.1662], ["Ga", 0.0, 0.8333, 0.1662], ["Ga", 1.0, 0.3333, 0.1662], ["N", 0.0, 0.5, 0.1799], ["N", 0.1667, 0.8333, 0.1799], ["N", 0.0, 0.0, 0.1799], ["N", 0.1667, 0.3333, 0.1799], ["N", 0.3333, 0.6667, 0.1799], ["N", 0.3333, 0.1667, 0.1799], ["N", 0.5, 0.5, 0.1799], ["N", 0.6667, 0.8333, 0.1799], ["N", 0.5, 0.0, 0.1799], ["N", 0.6667, 0.3333, 0.1799], ["N", 0.8333, 0.6667, 0.1799], ["N", 0.8333, 0.1667, 0.1799], ["Ga", 0.0, 0.5, 0.2216], ["Ga", 0.1667, 0.8333, 0.2216], ["Ga", 0.0, 0.0, 0.2216], ["Ga", 0.1667, 0.3333, 0.2216], ["Ga", 0.3333, 0.6667, 0.2216], ["Ga", 0.3333, 0.1667, 0.2216], ["Ga", 0.5, 0.5, 0.2216], ["Ga", 0.6667, 0.8333, 0.2216], ["Ga", 0.5, 0.0, 0.2216], ["Ga", 0.6667, 0.3333, 0.2216], ["Ga", 0.8333, 0.6667, 0.2216], ["Ga", 0.8333, 0.1667, 0.2216], ["N", 0.1667, 0.6667, 0.2353], ["N", 0.3333, 1.0, 0.2353], ["N", 0.1667, 0.1667, 0.2353], ["N", 0.3333, 0.5, 0.2353], ["N", 0.5, 0.8333, 0.2353], ["N", 0.5, 0.3333, 0.2353], ["N", 0.6667, 0.6667, 0.2353], ["N", 0.8333, 1.0, 0.2353], ["N", 0.6667, 0.1667, 0.2353], ["N", 0.8333, 0.5, 0.2353], ["N", 0.0, 0.8333, 0.2353], ["N", 1.0, 0.3333, 0.2353], ["H", 0.3333, 1.0, 0.257], ["H", 0.1667, 0.1667, 0.257], ["H", 0.3333, 0.5, 0.257], ["H", 0.5, 0.8333, 0.257], ["H", 0.6667, 0.6667, 0.257], ["H", 0.6667, 0.1667, 0.257], ["H", 0.8333, 0.5, 0.257], ["H", 0.0, 0.8333, 0.257], ["H", 1.0, 0.3333, 0.257], ["Zr", 0.3484, 0.3523, 0.6636], ["N", 0.9115, 0.1431, 0.8029], ["O", 0.0496, 0.5094, 0.957], ["O", 0.2945, 0.4631, 0.6877], ["Zr", 0.9965, 0.9821, 0.7144], ["O", 0.3581, 0.0049, 0.8138], ["O", 0.3576, 0.2346, 0.7443], ["O", 0.7603, 0.4898, 0.8974], ["O", 0.4115, 0.5145, 0.8575], ["O", 0.8212, 0.6238, 0.7885], ["Zr", 0.0109, 0.8478, 0.938], ["Sc", 0.0057, 0.6737, 0.6646], ["N", 0.3962, 0.9934, 0.7473], ["N", 0.3145, 0.7279, 0.8526], ["Sc", 0.3338, 0.3492, 0.9434], ["O", 0.2304, 0.3955, 0.9145], ["Sc", 0.4857, 0.1952, 0.7167], ["O", 0.1644, 0.3404, 0.6389], ["Sc", 0.1725, 0.5178, 0.6648], ["O", 0.1762, 0.84, 0.9593], ["O", 0.1697, 0.8436, 0.6381], ["O", 0.813, 0.8617, 0.8004], ["O", 0.5936, 0.0398, 0.8509], ["Sc", 0.8444, 0.3522, 0.717], ["O", 0.9633, 0.401, 0.7578], ["Sc", 0.6724, 0.5012, 0.9373], ["O", 0.1332, 0.9504, 0.7446], ["O", 0.053, 0.853, 0.691], ["O", 0.7357, 0.3217, 0.804], ["O", 0.6604, 0.3467, 0.9587], ["Sc", 0.6668, 0.7394, 0.7691], ["O", 0.2018, 0.7051, 0.6865], ["Sc", 0.8187, 0.9994, 0.938], ["O", 0.5667, 0.9494, 0.6812], ["Zr", 0.8894, 0.7622, 0.8266], ["Sc", 0.8124, 0.2196, 0.7777], ["O", 0.9798, 0.9831, 0.9616], ["O", 0.0086, 0.3383, 0.6922], ["O", 0.9173, 0.9192, 0.855], ["Sc", 0.7096, 0.9646, 0.8208], ["O", 0.1062, 0.6864, 0.7454], ["O", 0.8274, 0.6272, 0.6408], ["O", 0.2593, 0.4598, 0.7453], ["Sc", 0.5119, 0.6969, 0.9374], ["O", 0.6786, 0.3556, 0.7417], ["O", 0.3349, 0.6736, 0.6393], ["Zr", 0.7261, 0.7835, 0.8815], ["N", 0.2396, 0.4571, 0.8019], ["O", 0.585, 0.8317, 0.7437], ["O", 0.824, 0.1495, 0.6374], ["Sc", 0.6865, 0.9778, 0.7143], ["O", 0.8874, 0.8825, 0.9103], ["Sc", 0.1114, 0.2678, 0.8204], ["O", 0.3344, 0.1684, 0.9603], ["O", 0.4734, 0.2607, 0.7934], ["Zr", 0.248, 0.498, 0.8801], ["O", 0.9486, 0.1529, 0.91], ["Zr", 0.1633, 0.5365, 0.7693], ["Zr", 0.1975, 0.0189, 0.6622], ["Sc", 0.1467, 0.3115, 0.7157], ["O", 0.0142, 0.6831, 0.8441], ["O", 0.0753, 0.8637, 0.799], ["O", 0.1831, 0.1697, 0.7929], ["O", 0.8485, 0.6747, 0.9576], ["Zr", 0.368, 0.113, 0.9213], ["O", 0.1314, 0.2663, 0.8619], ["Sc", 0.3422, 0.3755, 0.7729], ["O", 0.0277, 0.5299, 0.6394], ["O", 0.5541, 0.7818, 0.7981], ["O", 0.8549, 0.0033, 0.6914], ["O", 0.4221, 0.9816, 0.9055], ["Sc", 0.981, 0.0338, 0.7797], ["O", 0.8619, 0.8362, 0.7456], ["Sc", 0.0271, 0.3258, 0.9361], ["O", 0.4845, 0.0023, 0.6329], ["Zr", 0.3038, 0.075, 0.7746], ["O", 0.6648, 0.8454, 0.9621], ["O", 0.6084, 0.8147, 0.8528], ["O", 0.3234, 0.1848, 0.6361], ["Zr", 0.9522, 0.5761, 0.8831], ["O", 0.7287, 0.635, 0.8522], ["Sc", 0.9861, 0.7527, 0.7629], ["O", 0.5004, 0.3553, 0.689], ["Sc", 0.4002, 0.6443, 0.8237], ["O", 0.048, 0.4703, 0.8923], ["Sc", 0.2013, 0.6841, 0.9374], ["N", 0.2805, 0.7264, 0.7919], ["O", 0.8545, 0.1749, 0.9597], ["Sc", 0.4755, 0.8852, 0.7727], ["N", 0.1551, 0.1595, 0.6869], ["Zr", 0.6597, 0.4217, 0.7787], ["O", 0.6371, 0.8785, 0.9074], ["O", 0.5204, 0.4801, 0.6391], ["Sc", 0.6501, 0.129, 0.6564], ["Sc", 0.3748, 0.8524, 0.6619], ["O", 0.7609, 0.1548, 0.7354], ["O", 0.5442, 0.2941, 0.8528], ["Sc", 0.5597, 0.4522, 0.8742], ["Zr", 0.558, 0.1704, 0.8258], ["O", 0.0276, 0.1375, 0.7417], ["O", 0.0611, 0.7255, 0.9101], ["N", 0.3471, 0.0163, 0.6878], ["N", 0.5039, 0.5192, 0.9582], ["O", 0.8595, 0.5234, 0.6906], ["Zr", 0.6841, 0.4405, 0.6661], ["O", 0.158, 0.3128, 0.964], ["O", 0.6714, 0.2553, 0.6893], ["O", 0.1721, 0.0378, 0.909], ["O", 0.352, 0.6794, 0.9071], ["O", 0.5463, 0.5279, 0.7721], ["Sc", 0.0423, 0.0862, 0.885], ["Zr", 0.4826, 0.8734, 0.8794], ["Zr", 0.2319, 0.8643, 0.7192], ["O", 0.0157, 0.0165, 0.6376], ["O", 0.6699, 0.3111, 0.6353], ["O", 0.4531, 0.3133, 0.9101], ["Zr", 0.2216, 0.7996, 0.8243], ["Sc", 0.9852, 0.1544, 0.6606], ["O", 0.3556, 0.6998, 0.9621], ["O", 0.6264, 0.0504, 0.7936], ["O", 0.6058, 0.6153, 0.9058]]}, "structure_after_r2scan": {"lattice_angstrom": [[9.567, 5.524, 0.0], [-9.567, 5.524, 0.0], [0.0, 0.0, 46.875]], "sites_fractional": [["Ga", 0.9993, 0.5015, 0.6006], ["Ga", 0.1644, 0.8319, 0.5988], ["Ga", 0.9998, 0.9989, 0.5989], ["Ga", 0.1629, 0.3319, 0.5994], ["Ga", 0.3298, 0.664, 0.6007], ["Ga", 0.3312, 0.1684, 0.5977], ["Ga", 0.4993, 0.4957, 0.6007], ["Ga", 0.6653, 0.8328, 0.5918], ["Ga", 0.4939, 0.9997, 0.5951], ["Ga", 0.665, 0.3301, 0.5968], ["Ga", 0.8308, 0.6604, 0.6017], ["Ga", 0.8295, 0.1658, 0.5983], ["N", 0.1665, 0.6667, 0.5852], ["N", 0.3263, 0.9998, 0.5837], ["N", 0.1633, 0.1673, 0.5843], ["N", 0.3339, 0.4991, 0.5864], ["N", 0.4964, 0.8298, 0.5846], ["N", 0.4993, 0.3329, 0.5843], ["N", 0.6658, 0.6642, 0.5864], ["N", 0.8329, 0.9997, 0.5846], ["N", 0.6649, 0.1638, 0.5834], ["N", 0.8329, 0.4988, 0.5852], ["N", 0.9942, 0.8284, 0.586], ["N", 0.9972, 0.3337, 0.5857], ["Ga", 0.1664, 0.6665, 0.5438], ["Ga", 0.3311, 0.0, 0.5427], ["Ga", 0.1664, 0.1674, 0.5432], ["Ga", 0.3334, 0.4998, 0.5443], ["Ga", 0.4975, 0.832, 0.5424], ["Ga", 0.4996, 0.3331, 0.5431], ["Ga", 0.6669, 0.6639, 0.5433], ["Ga", 0.8353, 0.0019, 0.5425], ["Ga", 0.6672, 0.167, 0.5425], ["Ga", 0.8344, 0.5004, 0.5437], ["Ga", 0.999, 0.8322, 0.5441], ["Ga", 0.0003, 0.3345, 0.5439], ["N", 0.0, 0.5, 0.5295], ["N", 0.1667, 0.8333, 0.5295], ["N", 0.0, 0.0, 0.5295], ["N", 0.1667, 0.3333, 0.5295], ["N", 0.3333, 0.6667, 0.5295], ["N", 0.3333, 0.1667, 0.5295], ["N", 0.5, 0.5, 0.5295], ["N", 0.6667, 0.8333, 0.5295], ["N", 0.5, 0.0, 0.5295], ["N", 0.6667, 0.3333, 0.5295], ["N", 0.8333, 0.6667, 0.5295], ["N", 0.8333, 0.1667, 0.5295], ["Ga", 0.0, 0.5, 0.4877], ["Ga", 0.1667, 0.8333, 0.4877], ["Ga", 0.0, 0.0, 0.4877], ["Ga", 0.1667, 0.3333, 0.4877], ["Ga", 0.3333, 0.6667, 0.4877], ["Ga", 0.3333, 0.1667, 0.4877], ["Ga", 0.5, 0.5, 0.4877], ["Ga", 0.6667, 0.8333, 0.4877], ["Ga", 0.5, 0.0, 0.4877], ["Ga", 0.6667, 0.3333, 0.4877], ["Ga", 0.8333, 0.6667, 0.4877], ["Ga", 0.8333, 0.1667, 0.4877], ["N", 0.1667, 0.6667, 0.4741], ["N", 0.3333, 1.0, 0.4741], ["N", 0.1667, 0.1667, 0.4741], ["N", 0.3333, 0.5, 0.4741], ["N", 0.5, 0.8333, 0.4741], ["N", 0.5, 0.3333, 0.4741], ["N", 0.6667, 0.6667, 0.4741], ["N", 0.8333, 1.0, 0.4741], ["N", 0.6667, 0.1667, 0.4741], ["N", 0.8333, 0.5, 0.4741], ["N", 0.0, 0.8333, 0.4741], ["N", 1.0, 0.3333, 0.4741], ["Ga", 0.1667, 0.6667, 0.4323], ["Ga", 0.3333, 1.0, 0.4323], ["Ga", 0.1667, 0.1667, 0.4323], ["Ga", 0.3333, 0.5, 0.4323], ["Ga", 0.5, 0.8333, 0.4323], ["Ga", 0.5, 0.3333, 0.4323], ["Ga", 0.6667, 0.6667, 0.4323], ["Ga", 0.8333, 1.0, 0.4323], ["Ga", 0.6667, 0.1667, 0.4323], ["Ga", 0.8333, 0.5, 0.4323], ["Ga", 0.0, 0.8333, 0.4323], ["Ga", 1.0, 0.3333, 0.4323], ["N", 0.0, 0.5, 0.4187], ["N", 0.1667, 0.8333, 0.4187], ["N", 0.0, 0.0, 0.4187], ["N", 0.1667, 0.3333, 0.4187], ["N", 0.3333, 0.6667, 0.4187], ["N", 0.3333, 0.1667, 0.4187], ["N", 0.5, 0.5, 0.4187], ["N", 0.6667, 0.8333, 0.4187], ["N", 0.5, 0.0, 0.4187], ["N", 0.6667, 0.3333, 0.4187], ["N", 0.8333, 0.6667, 0.4187], ["N", 0.8333, 0.1667, 0.4187], ["Ga", 0.0, 0.5, 0.3769], ["Ga", 0.1667, 0.8333, 0.3769], ["Ga", 0.0, 0.0, 0.3769], ["Ga", 0.1667, 0.3333, 0.3769], ["Ga", 0.3333, 0.6667, 0.3769], ["Ga", 0.3333, 0.1667, 0.3769], ["Ga", 0.5, 0.5, 0.3769], ["Ga", 0.6667, 0.8333, 0.3769], ["Ga", 0.5, 0.0, 0.3769], ["Ga", 0.6667, 0.3333, 0.3769], ["Ga", 0.8333, 0.6667, 0.3769], ["Ga", 0.8333, 0.1667, 0.3769], ["N", 0.1667, 0.6667, 0.3633], ["N", 0.3333, 1.0, 0.3633], ["N", 0.1667, 0.1667, 0.3633], ["N", 0.3333, 0.5, 0.3633], ["N", 0.5, 0.8333, 0.3633], ["N", 0.5, 0.3333, 0.3633], ["N", 0.6667, 0.6667, 0.3633], ["N", 0.8333, 1.0, 0.3633], ["N", 0.6667, 0.1667, 0.3633], ["N", 0.8333, 0.5, 0.3633], ["N", 0.0, 0.8333, 0.3633], ["N", 1.0, 0.3333, 0.3633], ["H", 0.3333, 1.0, 0.3415], ["H", 0.1667, 0.1667, 0.3415], ["H", 0.3333, 0.5, 0.3415], ["H", 0.5, 0.8333, 0.3415], ["H", 0.6667, 0.6667, 0.3415], ["H", 0.6667, 0.1667, 0.3415], ["H", 0.8333, 0.5, 0.3415], ["H", 0.0, 0.8333, 0.3415], ["H", 1.0, 0.3333, 0.3415], ["Ga", 0.006, 0.5012, 0.997], ["Ga", 0.1687, 0.8335, 0.9995], ["Ga", 0.0004, 0.0023, 0.0006], ["Ga", 0.1657, 0.3322, 0.0024], ["Ga", 0.3349, 0.6678, 0.0006], ["Ga", 0.336, 0.1689, 0.9998], ["Ga", 0.5017, 0.5043, 0.9983], ["Ga", 0.6701, 0.8343, 0.0009], ["Ga", 0.5033, 1.0, 0.0071], ["Ga", 0.6664, 0.3371, 0.9974], ["Ga", 0.8355, 0.6674, 0.9982], ["Ga", 0.8376, 0.1695, 0.9989], ["N", 0.1677, 0.6681, 0.0134], ["N", 0.3352, 0.0008, 0.0133], ["N", 0.1688, 0.1644, 0.0144], ["N", 0.3341, 0.5019, 0.0142], ["N", 0.5025, 0.8335, 0.015], ["N", 0.5007, 0.3354, 0.0134], ["N", 0.671, 0.6678, 0.0136], ["N", 0.8347, 0.0031, 0.0142], ["N", 0.6694, 0.1703, 0.0126], ["N", 0.8384, 0.5014, 0.0118], ["N", 0.0022, 0.8338, 0.0131], ["N", 0.9996, 0.3358, 0.014], ["Ga", 0.1659, 0.666, 0.0549], ["Ga", 0.3316, 0.0001, 0.0559], ["Ga", 0.1668, 0.1661, 0.0556], ["Ga", 0.3341, 0.5002, 0.0553], ["Ga", 0.5003, 0.8316, 0.0565], ["Ga", 0.5004, 0.3343, 0.0547], ["Ga", 0.6674, 0.666, 0.0549], ["Ga", 0.8337, 0.0007, 0.0553], ["Ga", 0.6694, 0.1698, 0.0554], ["Ga", 0.8348, 0.5007, 0.0539], ["Ga", 0.9994, 0.8327, 0.0548], ["Ga", 0.9998, 0.3345, 0.0552], ["N", 0.0, 0.5, 0.0691], ["N", 0.1667, 0.8333, 0.0691], ["N", 0.0, 0.0, 0.0691], ["N", 0.1667, 0.3333, 0.0691], ["N", 0.3333, 0.6667, 0.0691], ["N", 0.3333, 0.1667, 0.0691], ["N", 0.5, 0.5, 0.0691], ["N", 0.6667, 0.8333, 0.0691], ["N", 0.5, 0.0, 0.0691], ["N", 0.6667, 0.3333, 0.0691], ["N", 0.8333, 0.6667, 0.0691], ["N", 0.8333, 0.1667, 0.0691], ["Ga", 0.0, 0.5, 0.1108], ["Ga", 0.1667, 0.8333, 0.1108], ["Ga", 0.0, 0.0, 0.1108], ["Ga", 0.1667, 0.3333, 0.1108], ["Ga", 0.3333, 0.6667, 0.1108], ["Ga", 0.3333, 0.1667, 0.1108], ["Ga", 0.5, 0.5, 0.1108], ["Ga", 0.6667, 0.8333, 0.1108], ["Ga", 0.5, 0.0, 0.1108], ["Ga", 0.6667, 0.3333, 0.1108], ["Ga", 0.8333, 0.6667, 0.1108], ["Ga", 0.8333, 0.1667, 0.1108], ["N", 0.1667, 0.6667, 0.1245], ["N", 0.3333, 1.0, 0.1245], ["N", 0.1667, 0.1667, 0.1245], ["N", 0.3333, 0.5, 0.1245], ["N", 0.5, 0.8333, 0.1245], ["N", 0.5, 0.3333, 0.1245], ["N", 0.6667, 0.6667, 0.1245], ["N", 0.8333, 1.0, 0.1245], ["N", 0.6667, 0.1667, 0.1245], ["N", 0.8333, 0.5, 0.1245], ["N", 0.0, 0.8333, 0.1245], ["N", 1.0, 0.3333, 0.1245], ["Ga", 0.1667, 0.6667, 0.1662], ["Ga", 0.3333, 1.0, 0.1662], ["Ga", 0.1667, 0.1667, 0.1662], ["Ga", 0.3333, 0.5, 0.1662], ["Ga", 0.5, 0.8333, 0.1662], ["Ga", 0.5, 0.3333, 0.1662], ["Ga", 0.6667, 0.6667, 0.1662], ["Ga", 0.8333, 1.0, 0.1662], ["Ga", 0.6667, 0.1667, 0.1662], ["Ga", 0.8333, 0.5, 0.1662], ["Ga", 0.0, 0.8333, 0.1662], ["Ga", 1.0, 0.3333, 0.1662], ["N", 0.0, 0.5, 0.1799], ["N", 0.1667, 0.8333, 0.1799], ["N", 0.0, 0.0, 0.1799], ["N", 0.1667, 0.3333, 0.1799], ["N", 0.3333, 0.6667, 0.1799], ["N", 0.3333, 0.1667, 0.1799], ["N", 0.5, 0.5, 0.1799], ["N", 0.6667, 0.8333, 0.1799], ["N", 0.5, 0.0, 0.1799], ["N", 0.6667, 0.3333, 0.1799], ["N", 0.8333, 0.6667, 0.1799], ["N", 0.8333, 0.1667, 0.1799], ["Ga", 0.0, 0.5, 0.2216], ["Ga", 0.1667, 0.8333, 0.2216], ["Ga", 0.0, 0.0, 0.2216], ["Ga", 0.1667, 0.3333, 0.2216], ["Ga", 0.3333, 0.6667, 0.2216], ["Ga", 0.3333, 0.1667, 0.2216], ["Ga", 0.5, 0.5, 0.2216], ["Ga", 0.6667, 0.8333, 0.2216], ["Ga", 0.5, 0.0, 0.2216], ["Ga", 0.6667, 0.3333, 0.2216], ["Ga", 0.8333, 0.6667, 0.2216], ["Ga", 0.8333, 0.1667, 0.2216], ["N", 0.1667, 0.6667, 0.2353], ["N", 0.3333, 1.0, 0.2353], ["N", 0.1667, 0.1667, 0.2353], ["N", 0.3333, 0.5, 0.2353], ["N", 0.5, 0.8333, 0.2353], ["N", 0.5, 0.3333, 0.2353], ["N", 0.6667, 0.6667, 0.2353], ["N", 0.8333, 1.0, 0.2353], ["N", 0.6667, 0.1667, 0.2353], ["N", 0.8333, 0.5, 0.2353], ["N", 0.0, 0.8333, 0.2353], ["N", 1.0, 0.3333, 0.2353], ["H", 0.3333, 1.0, 0.257], ["H", 0.1667, 0.1667, 0.257], ["H", 0.3333, 0.5, 0.257], ["H", 0.5, 0.8333, 0.257], ["H", 0.6667, 0.6667, 0.257], ["H", 0.6667, 0.1667, 0.257], ["H", 0.8333, 0.5, 0.257], ["H", 0.0, 0.8333, 0.257], ["H", 1.0, 0.3333, 0.257], ["Zr", 0.3357, 0.3476, 0.6644], ["N", 0.8915, 0.1368, 0.8028], ["O", 0.0484, 0.5069, 0.9578], ["O", 0.2812, 0.458, 0.6883], ["Zr", 0.9827, 0.9761, 0.7144], ["O", 0.3389, 0.9965, 0.8149], ["O", 0.3421, 0.2257, 0.745], ["O", 0.755, 0.4883, 0.8977], ["O", 0.4016, 0.5086, 0.8572], ["O", 0.8017, 0.6191, 0.7879], ["Zr", 0.0065, 0.8447, 0.9375], ["Sc", 0.9931, 0.6688, 0.6649], ["N", 0.3792, 0.9854, 0.7479], ["N", 0.3008, 0.7158, 0.8528], ["Sc", 0.3299, 0.3465, 0.943], ["O", 0.2289, 0.3982, 0.915], ["Sc", 0.4701, 0.1875, 0.7174], ["O", 0.1559, 0.3378, 0.6391], ["Sc", 0.1624, 0.5151, 0.6651], ["O", 0.1689, 0.8342, 0.9595], ["O", 0.1621, 0.8404, 0.6384], ["O", 0.7991, 0.8574, 0.801], ["O", 0.5791, 0.0326, 0.8505], ["Sc", 0.8304, 0.3473, 0.7169], ["O", 0.9459, 0.3934, 0.7572], ["Sc", 0.6671, 0.4989, 0.9369], ["O", 0.1172, 0.9433, 0.7445], ["O", 0.0394, 0.8482, 0.6907], ["O", 0.7193, 0.3172, 0.8041], ["O", 0.6591, 0.3487, 0.9593], ["Sc", 0.6523, 0.7315, 0.77], ["O", 0.189, 0.699, 0.6866], ["Sc", 0.8133, 0.9962, 0.9378], ["O", 0.554, 0.9462, 0.6818], ["Zr", 0.8782, 0.7573, 0.8263], ["Sc", 0.7914, 0.2132, 0.777], ["O", 0.9754, 0.979, 0.9617], ["O", 0.9939, 0.333, 0.6917], ["O", 0.9129, 0.9138, 0.8553], ["Sc", 0.6912, 0.9592, 0.8206], ["O", 0.0889, 0.6794, 0.7456], ["O", 0.8179, 0.6241, 0.6407], ["O", 0.2427, 0.4518, 0.7457], ["Sc", 0.506, 0.6953, 0.9371], ["O", 0.6635, 0.3477, 0.7425], ["O", 0.3257, 0.6708, 0.6397], ["Zr", 0.7205, 0.7809, 0.8814], ["N", 0.2175, 0.4457, 0.8023], ["O", 0.572, 0.8254, 0.7443], ["O", 0.8133, 0.1451, 0.6373], ["Sc", 0.6738, 0.9688, 0.7145], ["O", 0.8817, 0.8806, 0.9106], ["Sc", 0.0912, 0.2579, 0.8207], ["O", 0.3337, 0.1645, 0.9601], ["O", 0.4548, 0.2507, 0.7941], ["Zr", 0.239, 0.493, 0.8797], ["O", 0.9455, 0.1498, 0.9104], ["Zr", 0.1455, 0.5266, 0.7694], ["Zr", 0.1859, 0.0151, 0.6625], ["Sc", 0.1296, 0.3064, 0.7158], ["O", 0.0017, 0.6752, 0.8442], ["O", 0.061, 0.8538, 0.7986], ["O", 0.1632, 0.1601, 0.7933], ["O", 0.8436, 0.6728, 0.9578], ["Zr", 0.3646, 0.1117, 0.9204], ["O", 0.1201, 0.2655, 0.8623], ["Sc", 0.3228, 0.3647, 0.7733], ["O", 0.017, 0.5254, 0.6395], ["O", 0.5406, 0.7772, 0.7986], ["O", 0.8435, 0.9994, 0.691], ["O", 0.4163, 0.9771, 0.9057], ["Sc", 0.9618, 0.0281, 0.7792], ["O", 0.8459, 0.8339, 0.7456], ["Sc", 0.0247, 0.3237, 0.9359], ["O", 0.4769, 0.998, 0.6332], ["Zr", 0.2847, 0.0649, 0.7754], ["O", 0.6596, 0.8433, 0.9624], ["O", 0.6019, 0.8124, 0.8536], ["O", 0.3153, 0.1803, 0.6366], ["Zr", 0.9447, 0.5697, 0.8831], ["O", 0.7188, 0.6307, 0.8523], ["Sc", 0.9684, 0.7461, 0.7624], ["O", 0.4873, 0.3511, 0.6896], ["Sc", 0.3822, 0.6337, 0.8225], ["O", 0.0411, 0.4664, 0.8943], ["Sc", 0.1957, 0.6801, 0.9368], ["N", 0.2675, 0.7162, 0.7921], ["O", 0.8521, 0.1726, 0.96], ["Sc", 0.4604, 0.8769, 0.7724], ["N", 0.144, 0.1566, 0.6871], ["Zr", 0.6407, 0.4144, 0.7791], ["O", 0.6319, 0.8764, 0.9078], ["O", 0.5098, 0.4755, 0.6396], ["Sc", 0.6404, 0.126, 0.657], ["Sc", 0.3636, 0.8499, 0.6624], ["O", 0.7443, 0.1472, 0.7347], ["O", 0.5313, 0.2864, 0.8538], ["Sc", 0.5496, 0.45, 0.8737], ["Zr", 0.5414, 0.1634, 0.8258], ["O", 0.0126, 0.1322, 0.7413], ["O", 0.0536, 0.7204, 0.9101], ["N", 0.333, 0.0104, 0.6884], ["N", 0.499, 0.5175, 0.9585], ["O", 0.8452, 0.52, 0.6908], ["Zr", 0.67, 0.4354, 0.6663], ["O", 0.1547, 0.3071, 0.9642], ["O", 0.6569, 0.2524, 0.6894], ["O", 0.1673, 0.0361, 0.909], ["O", 0.3464, 0.6781, 0.9071], ["O", 0.5253, 0.5198, 0.7743], ["Sc", 0.036, 0.0819, 0.8849], ["Zr", 0.4741, 0.8664, 0.8795], ["Zr", 0.2169, 0.8573, 0.7197], ["O", 0.0064, 0.0132, 0.6376], ["O", 0.6607, 0.3069, 0.6355], ["O", 0.4508, 0.3146, 0.9104], ["Zr", 0.2083, 0.7898, 0.8246], ["Sc", 0.9736, 0.1502, 0.6607], ["O", 0.3511, 0.6999, 0.9622], ["O", 0.6073, 0.0451, 0.7935], ["O", 0.5998, 0.6132, 0.9059]]}, "definitions": "The barrier for holes is the channel's valence edge less the insulator's, and that for electrons is the insulator's conduction edge less the channel's. By our own rule, the glass's valence edge passes over one filled level for every 20 anions, which in oxides usually puts it 0.2 to 0.7 eV under the highest, and with nitrogen can put it further. Its conduction edge passes over up to as many empty levels that are spread over fewer than ten atoms.", "run_times": ["r²SCAN and HSE06 on the channel's crystal (4 atoms): 11 s on 16 vCPUs (Intel Xeon).", "melt, quench and vibrations of the glass with PET-MAD, 6 runs (105 atoms): 2,000 to 2,181 s each on 4 vCPUs (AMD EPYC).", "r²SCAN relaxation of the glass in the DFT code, 6 runs (105 atoms): 146 to 685 s each on 16 vCPUs (AMD EPYC, Intel Xeon).", "levels of the glass in the DFT code, once with HSE06 and twice with dielectric-dependent PBE0, 6 runs (105 atoms): 254 to 1,085 s each on 16 vCPUs (AMD EPYC, Intel Xeon).", "melt and quench of the insulator on the channel with PET-MAD, 10 runs (289 atoms): 941 to 1,762 s each on 16 vCPUs (AMD EPYC, Intel Xeon).", "r²SCAN relaxation of the stack in the DFT code, 10 runs (379 atoms): 388 to 1,444 s each on 16 vCPUs (AMD EPYC, Intel Xeon)."]}